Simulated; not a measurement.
{"formula": "TaO2", "space_group": "P4_2/mnm", "property": "Bader charges", "method": {"name": "r²SCAN, with Bader's analysis of the density", "program": "our DFT code", "known_error": "In our tests on over 100 crystals, our DFT code's and VASP's mean charges of an element differed by 0.01 e in the median, and by about 0.3 e at most, in perchlorates, where our DFT code's match a calculation with all the electrons."}, "notes": ["A Bader charge is not an oxidation state: in a salt it's usually smaller, and in an alloy it also counts how the atoms share the space.", "Our own script averages the atoms' charges, and gives any maximum of the density on a bond between two like atoms of a non-metal or metalloid to those atoms.", "Electrons between the atoms, as in an electride, count as an atom's unless the density has a maximum there.", "The values leave out spin–orbit coupling.", "The remaining notes are on the crystal's structure and ground state.", "A real form can lie above another if it is made at high pressure or temperature. DFT can also misrank two forms, as r²SCAN puts rutile above anatase, and hcp Co above bcc."], "values": {"mean_charges_e": {"Ta": 2.59, "O": -1.29}, "mean_basin_volumes_Å3": {"Ta": 10.2, "O": 12.5}}, "structure": {"cell": {"a": 4.963, "c": 2.852}, "sites": [["Ta", "2a", 0, 0, 0], ["O", "4f", 0.2849, 0.2849, 0]], "relaxed_in": "r²SCAN", "starting_structure": "a calculated one from the Materials Project"}, "ground_state": {"method": "r²SCAN", "program": "our DFT code", "energy_above_hull_meV_per_atom": 84, "magnetic_order": "none"}, "notes_on_the_results": {"notes": ["The remaining notes are on the crystal's structure and ground state.", "Another structure of this formula, in space group I4_1/a, lies 44 meV per atom below the crystal."]}, "run_times": {"this_property": ["Our DFT code, r²SCAN single point with Bader charges (6 atoms, 1,176 k-points): 9 s on 4 vCPUs (AMD EPYC)."]}}